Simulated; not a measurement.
{"formula": "Y2Pt3AgSn4", "space_group": "P-4m2", "property": "Mössbauer parameters", "of": {"nucleus": "119Sn"}, "method": {"name": "r²SCAN", "program": "dft", "known_error": "In our tests its isomer shifts missed 27 measured ones by 0.12 mm/s on average, and its splittings were typically a quarter off, and too large for tin(II)."}, "notes": ["The parameters are for atoms at rest. Velocities are for the γ ray of 23.87 keV. The splitting has the sign of eQVzz, for the excited level's tabulated quadrupole moment Q of −132 mb (Stone, IAEA, INDC(NDS)-0833, 2021). A site's number counts its element's sites in the structure's order.", "The isomer shift is against CaSnO₃ or SnO₂, from the density at the nucleus by a straight line that is fitted to the measured shifts of 27 sites. How well it ranks similar crystals hasn't been tested.", "Spin–orbit coupling is left out, which can move the gradients at and beside Pt and Sn. In our tests it moved some heavy elements' by next to nothing, and Bi's in Bi₂Se₃ by over half."], "structure": {"cell": {"a": 4.433, "c": 11.178}, "sites": [["Y", "2g", 0, 0.5, 0.241], ["Pt", "1a", 0, 0, 0], ["Pt", "2g", 0, 0.5, 0.633], ["Ag", "1b", 0.5, 0.5, 0], ["Sn", "1c", 0.5, 0.5, 0.5], ["Sn", "1d", 0, 0, 0.5], ["Sn", "2g", 0, 0.5, 0.8632]], "relaxed_in": "r²SCAN", "starting_structure": "a guess, made by putting other elements into a known structure and scaling its cell"}, "values": {"sites": {"Sn1": {"isomer_shift_mm_per_s": 1.48, "quadrupole_splitting_mm_per_s": 0.59, "Vzz_1e21_V_per_m2": -7.06, "asymmetry": 0, "Vzz_axis": "along c"}, "Sn2": {"isomer_shift_mm_per_s": 1.5, "quadrupole_splitting_mm_per_s": 0.55, "Vzz_1e21_V_per_m2": -6.66, "asymmetry": 0, "Vzz_axis": "along c"}, "Sn3": {"isomer_shift_mm_per_s": 1.55, "quadrupole_splitting_mm_per_s": -0.2, "Vzz_1e21_V_per_m2": 2.46, "asymmetry": 0.03, "Vzz_axis": "at right angles to c"}}, "mean_isomer_shift_mm_per_s": 1.52}, "ground_state": {"method": "r²SCAN", "program": "dft", "energy_above_hull_meV_per_atom": 115, "magnetic_order": "none"}, "notes_on_the_results": {"notes": ["By Löwdin's projections, Sn1's valence shell holds 1.34 s and 2.84 p electrons, of which the p orbital along the axis of Vzz holds 1.07 electrons, and the two across it 0.88 each on average; Sn2's valence shell holds 1.35 s and 2.84 p electrons, of which the p orbital along the axis of Vzz holds 1.07 electrons, and the two across it 0.88 each on average; Sn3's valence shell holds 1.41 s and 3.16 p electrons, of which the p orbital along the axis of Vzz holds 1.09 electrons, and the two across it 1.04 each on average. These counts move charge from anions to cations, so they compare only between sites with like neighbours, and to about 0.03 electron. In our tests an imbalance of under 0.2 electron followed the gradient poorly. In a few test crystals an s electron was worth about +3.6 mm/s of shift, and a p electron −0.4."]}, "run_times": {"this_property": ["r²SCAN single point with electric field gradients (10 atoms, 1,690 k-points): 26 s on 16 vCPUs (AMD EPYC).", "r²SCAN single point with electric field gradients (10 atoms, 784 k-points): 48 s on 4 vCPUs (AMD EPYC).", "r²SCAN single point (10 atoms, 384 k-points): 38 s on 4 vCPUs (AMD EPYC).", "Together these used 13 vCPU-minutes."]}}